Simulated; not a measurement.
{"formula": "Rb4SnGeTe6", "space_group": "P1", "property": "relaxed structure and formation energy", "method": {"name": "r²SCAN+rVV10", "program": "dft"}, "notes": ["A learned potential took the relaxation's first steps, and DFT finished it. No distortion of lower symmetry was looked for, except any that an order of spins or orbitals brings, so the crystal may be unstable against one.", "The values with spin–orbit coupling rest on a further run, with no atom moved. All the others leave it out.", "The hull is built from a list of measured and predicted phases of these elements, in the same method. Most of those were relaxed by a learned potential and then loosely by DFT, which in a few left the potential's cell as it was.", "A label such as Rb1 counts that element's sites, in the structure's order.", "Our list of phases has no other structure of this formula, so none was compared.", "The gap in r²SCAN+rVV10 is typically 20 to 30% too narrow, by our tests.", "With spin–orbit coupling a gap in r²SCAN+rVV10 is usually too narrow, so it needn't be nearer the real one than the gap without."], "values": {"formation_energy_eV_per_atom": -0.788, "energy_above_hull_meV_per_atom": 21, "cohesive_energy_eV_per_atom": 2.94, "band_gap_eV": 1.2, "gap_is_direct": false, "least_direct_gap_eV": 1.35, "density_g_per_cm3": 4.32, "volume_Å3_per_atom": 41.57, "magnetic_order": "none", "formation_energy_with_spin_orbit_eV_per_atom": -0.787, "band_gap_with_spin_orbit_eV": 1.07, "least_direct_gap_with_spin_orbit_eV": 1.24, "dimensions_of_bonding": 3, "is_polar": true, "nearest_neighbours_Å": {"Ge–Te": 2.53, "Sn–Te": 2.69, "Rb–Te": 3.62}, "neighbours": {"Rb1": "6 Te (3 at 3.64, 1 at 3.72 and 2 at 3.77 Å) [RbTe₆ octahedron, angles 74 to 116°]", "Rb2": "7 Te at 3.65 to 4.13 Å [1 more Te at 4.71 Å]", "Rb3": "7 Te at 3.62 to 4.11 Å [1 more Te at 4.66 Å]", "Rb4": "7 Te (6 at 3.66 to 3.79 and 1 at 4.32 Å) and 1 Sn at 4.23 Å", "Sn": "4 Te at 2.69 to 2.84 Å [SnTe₄ tetrahedron, angles 90 to 119°]", "Ge": "4 Te at 2.53 to 2.71 Å [GeTe₄ tetrahedron, angles 97 to 119°]", "Te1 and Te3": "1 Ge at 2.53 to 2.55 Å and 5 Rb at 3.62 to 3.86 Å", "Te2": "1 Ge at 2.71 Å, 1 Sn at 2.82 Å (Ge–Te–Sn 87°) and 4 Rb at 3.77 to 4.32 Å", "Te4 and Te6": "1 Sn at 2.69 to 2.70 Å and 5 Rb at 3.64 to 3.80 Å", "Te5": "1 Ge at 2.65 Å, 1 Sn at 2.84 Å (Ge–Te–Sn 87°) and 3 Rb (1 at 3.68, 1 at 3.78 and 1 at 4.13 Å)"}, "shortest_distances_of_other_pairs_Å": {"Sn–Ge": 3.79}, "lowest_mixture_of_other_formulas": [{"formula": "Rb2SnTe3", "space_group": "Cmce", "share_of_atoms": 0.5, "formation_energy_eV_per_atom": -0.848, "structure_is_by_analogy": true}, {"formula": "Rb3GeTe3", "space_group": "C2/c", "share_of_atoms": 0.233, "formation_energy_eV_per_atom": -0.963, "structure_is_by_analogy": true}, {"formula": "Rb2GeTe4", "space_group": "P2_1/c", "share_of_atoms": 0.233, "formation_energy_eV_per_atom": -0.678, "structure_is_by_analogy": true}, {"formula": "GeTe", "space_group": "R-3m", "share_of_atoms": 0.033, "formation_energy_eV_per_atom": -0.069, "structure_is_from": "Alexandria"}], "energy_above_that_mixture_meV_per_atom": 21}, "structure": {"cell": {"a": 7.458, "b": 8.045, "c": 9.568, "alpha": 73.71, "beta": 73.72, "gamma": 67.34}, "sites": [["Rb", "1a", 0, 0, 0], ["Rb", "1a", 0.2456, 0.3297, 0.2133], ["Rb", "1a", 0.5158, 0.279, 0.573], ["Rb", "1a", 0.7738, 0.598, 0.7851], ["Sn", "1a", 0.5242, 0.7435, 0.2068], ["Ge", "1a", 0.2367, 0.8617, 0.5807], ["Te", "1a", 0.0349, 0.1913, 0.6048], ["Te", "1a", 0.1424, 0.7588, 0.3722], ["Te", "1a", 0.252, 0.6107, 0.8131], ["Te", "1a", 0.5141, 0.0095, 0.9606], ["Te", "1a", 0.5991, 0.8526, 0.437], ["Te", "1a", 0.7361, 0.3929, 0.1811]], "relaxed_in": "r²SCAN+rVV10", "before_relaxation": {"source": "a calculated one from the Open Quantum Materials Database", "space_group": "P1", "cell": {"a": 7.573, "b": 8.352, "c": 9.864, "alpha": 75.31, "beta": 73.46, "gamma": 67.4}, "sites": [["Rb", "1a", 0, 0, 0], ["Rb", "1a", 0.2267, 0.332, 0.2257], ["Rb", "1a", 0.5272, 0.271, 0.5756], ["Rb", "1a", 0.7559, 0.6033, 0.7972], ["Sn", "1a", 0.5168, 0.7453, 0.2166], ["Ge", "1a", 0.2367, 0.8601, 0.5825], ["Te", "1a", 0.0452, 0.1813, 0.614], ["Te", "1a", 0.1343, 0.7679, 0.3757], ["Te", "1a", 0.242, 0.6187, 0.8038], ["Te", "1a", 0.5098, 0.0021, 0.9811], ["Te", "1a", 0.6015, 0.8429, 0.4437], ["Te", "1a", 0.7184, 0.4033, 0.1827]]}}, "notes_on_the_results": {"notes": ["Through its 4 Te, Sn shares an edge with 1 Ge. Through its 4 Te, Ge shares an edge with 1 Sn. That count leaves out Rb.", "The formation energy is relative to bcc Rb, grey Sn, diamond Ge and trigonal Te.", "No moments survive from a start with parallel spins.", "The band gap is indirect, from Γ to a point near k = (0.19, 0.49, −0.02). The least direct gap lies at a point near k = (0.05, 0.45, −0.03). Here k is in the reciprocal axes of the conventional cell."], "on_the_method": {"known_error": "On compounds with a large volume per atom in our tests, it missed measured formation enthalpies by 0.06 eV per atom and volumes by 1.7% on average. Its competing phases and elements may have used any of our builds. Put on one zero, their energies agreed within 0.13 meV per atom in nine of ten, but about one magnetic run in fifty ended in another state."}}, "run_times": {"relaxation_and_ground_state": ["The learned potential PET-MAD, first guess at the structure, which DFT may not use (12 atoms): 10 s on 4 vCPUs (AMD EPYC).", "r²SCAN+rVV10 single point (12 atoms, 3×3×3 k-mesh, spin-polarised): 16 s on 16 vCPUs (Intel Xeon).", "r²SCAN+rVV10 single point (12 atoms, 12 k-points): 29 s on 4 vCPUs (Intel Xeon).", "r²SCAN+rVV10 relaxation, 2 runs (12 atoms): 38 s (90 k-points, 2 steps) and 54 s (3×3×3 k-mesh, 9 steps) on 16 vCPUs (Intel Xeon).", "r²SCAN+rVV10 single point with band energies, 3 runs (12 atoms, 3×3×3 k-mesh): from 26 s (bands at 30 k-points) to 39 s (bands at 93 k-points) on 16 vCPUs (Intel Xeon), summing to 94 s.", "r²SCAN+rVV10+SOC single point with band energies, 2 runs (12 atoms, 12 k-points): 22 s (bands at 15 k-points) and 43 s (with a search for the band edges over many further k-points) on 16 vCPUs.", "Together these used 74 vCPU-minutes."]}}